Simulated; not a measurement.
{"formula": "LiMg4Os2H13", "space_group": "P6_3/mmc", "property": "surface energy and band edges", "of": {"face": "(1 0 -1 0)", "termination": "half a plane of Mg4H6, with 4 H at 0.67 Å beneath it as cut"}, "method": {"name": "r²SCAN on a slab, with HSE06 for the band edges that are marked so", "program": "dft", "known_error": "In our tests on ten faces, ionisation energies were on average 0.4 eV off in HSE06 and 0.8 in r²SCAN, and up to 1.1 and 1.7 too low (MgO), and seven faces' affinities 0.3 and 0.4 eV off on average, and up to 0.9 and 1.2; the surface energy is untested."}, "notes": ["The band edges are the crystal's own, and leave out the face's states in the gap.", "The cut leaves half of one plane on each side, and a face that ends in a whole plane can have very different values.", "The cut breaks 27.8 Mg–H (2.24 to 2.40 Å) bonds per nm², for the two new faces together.", "The slab is bare and stoichiometric. A learned potential (PET-OMat) chose its cut and starting positions, from which r²SCAN relaxed it, with its middle held. A reconstruction may have been missed.", "The remaining notes are on the crystal's structure and ground state.", "The gap in r²SCAN is typically 20 to 30% too narrow, by our tests.", "With spin–orbit coupling a gap in r²SCAN is usually too narrow, so it needn't be nearer the real one than the gap without."], "values": {"surface_energy_J_per_m2": 0.52, "ionisation_energy_eV": 5.12, "electron_affinity_eV": 1.37, "ionisation_energy_hse06_eV": 5.67, "electron_affinity_hse06_eV": 1.08, "gap_at_face_eV": 3.3, "filled_surface_states_above_valence_top_eV": 0.1, "empty_surface_states_below_conduction_bottom_eV": 0.34, "tensile_surface_stress_averaged_over_directions_N_per_m": 0.7, "outer_atoms_move_out_from_slab_middle_A": {"H": {"least": 0.06, "greatest": 0.25}, "Mg": -0.32}}, "structure": {"cell": {"a": 4.696, "c": 18.359}, "sites": [["Li", "2c", "1/3", "2/3", 0.25], ["Mg", "4e", 0, 0, 0.1493], ["Mg", "4f", "1/3", "2/3", 0.5525], ["Os", "4f", "1/3", "2/3", 0.1046], ["H", "2b", 0, 0, 0.25], ["H", "12k", 0.1648, 0.3296, 0.0514], ["H", "12k", 0.4992, 0.9984, 0.1604]], "relaxed_in": "r²SCAN", "starting_structure": "a calculated one from the Materials Project", "slab": {"atoms": 200, "thickness_A": 20.3, "surface_cell": {"a": 4.7, "b": 18.36, "gamma": 90.0}}}, "ground_state": {"method": "r²SCAN", "program": "dft", "energy_above_hull_meV_per_atom": 0, "magnetic_order": "none"}, "notes_on_the_results": {"notes": ["The values leave out spin–orbit coupling, which takes the crystal's gap from 3.74 to 3.61 eV, and can move both band edges."]}, "run_times": {"this_property": ["The learned potential PET-OMat, first guess at the structure, which DFT may not use (40 atoms): 7 s on 4 vCPUs (AMD EPYC).", "The learned potential PET-OMat, screening and relaxations of candidate slabs, 4 runs: from 3.5 min (at most 128 atoms, 1 face) to 12 min (at most 200 atoms, 5 faces) on 16 vCPUs (AMD EPYC), summing to 27 min.", "r²SCAN relaxation in a fixed cell, 8 runs (cell with vacuum): from 10 s (40 atoms, 16 k-points, 5 steps) to 87 s (200 atoms, 4 k-points, 12 steps) on 16 vCPUs (AMD EPYC), summing to 5.7 min.", "r²SCAN single point, 5 runs (40 atoms): from 9 s (9 k-points, cell with vacuum) to 25 s (70 k-points) on 4 vCPUs (AMD EPYC), summing to 79 s.", "r²SCAN single point, 9 runs (cell with vacuum): from 10 s (80 atoms, 25 k-points) to 75 s (200 atoms, 10 k-points) on 16 vCPUs (AMD EPYC), summing to 5.3 min.", "r²SCAN single point with band energies, 4 runs (cell with vacuum): from 19 s (80 atoms, 25 k-points, bands at 12 k-points) to 2.2 min (200 atoms, 10 k-points, bands at 12 k-points) on 16 vCPUs (AMD EPYC), summing to 6.1 min.", "r²SCAN single point with band energies, 2 runs (40 atoms, bands at 1 k-point): 5 s (16 k-points) and 10 s (50 k-points) on 4 vCPUs (AMD EPYC).", "HSE06 single point with band energies (40 atoms, 16 k-points, bands at 1 k-point): 17 s on 16 vCPUs (AMD EPYC).", "HSE06 single point, 3 runs (cell with vacuum): from 15 s (40 atoms, 9 k-points) to 66 s (120 atoms, 3 k-points) on 16 vCPUs (AMD EPYC), summing to 2.4 min.", "Together these used 13 vCPU-hours.", "These runs were for 4 cuts of its faces together."]}}